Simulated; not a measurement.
{"formula": "ZrTi4Cu", "space_group": "P4/mmm", "property": "electric field gradients and quadrupole couplings", "method": {"name": "r²SCAN", "program": "dft", "known_error": "In our tests on 74 crystals, 83 quadrupole couplings of various elements lay typically 10% from the measured ones, and within 25% four times in five, though small ones can be far off."}, "notes": ["The gradients are for atoms at rest. Vzz is the tensor's principal value of largest size. A coupling is the size of eQVzz/h, for the isotope's tabulated quadrupole moment Q (Stone, IAEA, INDC(NDS)-0833, 2021). A site's number counts its element's sites in the structure's order."], "caution": "Some of these results are doubtful; see the notes after them.", "structure": {"cell": {"a": 2.934, "c": 12.011}, "sites": [["Zr", "1a", 0, 0, 0], ["Ti", "2g", 0, 0, 0.3569], ["Ti", "2h", 0.5, 0.5, 0.1977], ["Cu", "1d", 0.5, 0.5, 0.5]], "relaxed_in": "r²SCAN", "starting_structure": "a calculated one from the Alexandria database"}, "values": {"sites": {"Zr": {"Vzz_1e21_V_per_m2": -9.43, "asymmetry": 0.0, "isotope": "91Zr", "quadrupole_coupling_size_MHz": 40.1, "highest_NQR_line_MHz": 12.0}, "Ti1": {"Vzz_1e21_V_per_m2": 0.08, "asymmetry": 0.0, "isotope": "49Ti", "quadrupole_coupling_size_MHz": 0.496, "highest_NQR_line_MHz": 0.106}, "Ti2": {"Vzz_1e21_V_per_m2": -0.66, "asymmetry": 0.0, "isotope": "49Ti", "quadrupole_coupling_size_MHz": 3.96, "highest_NQR_line_MHz": 0.848}, "Cu": {"Vzz_1e21_V_per_m2": -4.32, "asymmetry": 0.0, "Vzz_axis": "along c", "isotope": "63Cu", "quadrupole_coupling_size_MHz": 23.0, "highest_NQR_line_MHz": 11.5}}}, "ground_state": {"method": "r²SCAN", "program": "dft", "energy_above_hull_meV_per_atom": 57, "magnetic_order": "none"}, "notes_on_the_results": {"notes": ["By Löwdin's projections, Cu's d orbitals hold 9.67 electrons, and dxy + dx²−y² − (dxz + dyz)/2 − dz² is −0.01, with z along the axis of Vzz. These counts move charge from anions to cations, so they compare only between sites with like neighbours, and to about 0.03 electron. A positive imbalance makes Vzz more positive, but uneven p orbitals, which aren't counted, often outweigh it.", "At Zr, Ti1 and Ti2, a coarser mesh of k-points may change the gradient by up to a quarter, or by 0.04 × 10²¹ V/m² where it is small."]}, "run_times": {"this_property": ["r²SCAN single point with electric field gradients (6 atoms, 3,920 k-points): 15 s on 16 vCPUs (AMD EPYC).", "r²SCAN single point with electric field gradients (6 atoms, 1,800 k-points): 21 s on 4 vCPUs (AMD EPYC).", "r²SCAN single point (6 atoms, 864 k-points): 32 s on 4 vCPUs (Intel Xeon).", "Together these used 7.5 vCPU-minutes."]}}